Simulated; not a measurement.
{"formula": "Mn2Cm2O7", "space_group": "Fd-3m", "property": "band gap", "method": {"name": "HSE06, without phonons or spin–orbit coupling", "program": "dft", "known_error": "We have no test on such magnets, and in our tests on four magnetic dioxides of actinides HSE06 missed the measured gap by 0.3 eV on average."}, "notes": ["HSE06 can hold up moments and open a false gap in a compound that is really a metal, as many with one d electron or a mixed valence are.", "HSE06 with spin–orbit coupling isn't set up here for magnets.", "The remaining notes are on the crystal's structure and ground state.", "Nearly all the compounds of Cm from which the hull is built are copies of like elements' compounds, so a missing competing phase is likelier than usual.", "r²SCAN+U can choose the wrong magnetic order, or give one to a crystal that really has none."], "caution": "The crystal's structure or ground state is in some doubt; see the notes after the results.", "values": {"band_gap_eV": 0.82, "gap_type": "direct", "valence_top_at": "Γ", "conduction_bottom_at": "Γ", "least_direct_gap_eV": 0.82, "band_gap_with_spin_orbit_eV": null, "sizes_of_the_largest_moments_within_atomic_spheres_μB": {"Cm": 6.23, "Mn": 2.83}}, "structure": {"origin_choice": 2, "cell": {"a": 10.128}, "sites": [["Mn", "16c", 0, 0, 0], ["Cm", "16d", 0.5, 0.5, 0.5], ["O", "8b", 0.375, 0.375, 0.375], ["O", "48f", 0.3259, 0.125, 0.125]], "relaxed_in": "r²SCAN+U (U = 1.7 eV on Mn)", "starting_structure": "a guess, made by putting other elements into another crystal's structure, with its cell estimated from like compounds, by learned potentials and a fit to DFT's volumes"}, "ground_state": {"method": "r²SCAN+U", "program": "dft", "energy_above_hull_meV_per_atom": 19, "band_gap_eV": 0.0, "band_gap_with_spin_orbit_eV": 0.0, "magnetic_order": "ferromagnetic", "kind_of_order_is_decided_in_this_method": false}, "notes_on_the_results": {"notes": ["Both edges belong to the majority spin.", "The structure was relaxed as a metal's, since r²SCAN+U leaves it no gap.", "The remaining notes are on the crystal's structure and ground state.", "The magnetic order is undecided, since the lowest states are too close to rank with confidence.", "The Mn ions lie on a symmetry axis and, by a rough count from the net moment, may have their d level partly filled, and no run started from a Jahn–Teller distortion that alternates from ion to ion. So r²SCAN+U could have missed a gap that needs such a distortion, or an order of the orbitals or charges.", "The crystal comes out as a metal with its U, which suits insulators: a U favours moments, and an order of charges or orbitals that would open a gap can be missed.", "Spin–orbit coupling takes the ground state's density of states at the Fermi level from 0.02 to 0.05 per eV per atom."]}, "run_times": {"this_property": ["HSE06 single point with band energies, 3 runs (22 atoms, 4×4×4 k-mesh, spin-polarised): from 79 s (bands at 1 k-point) to 3.0 min (bands at 2 k-points) on 16 vCPUs, summing to 5.6 min.", "PBEsol+U single point, 6 runs (22 atoms, 2×2×2 k-mesh, spin-polarised): 18 to 30 s each on 4 vCPUs (Intel Xeon), summing to 2.4 min.", "PBEsol+U search for the lowest filling of the orbitals (22 atoms, 2×2×2 k-mesh, spin-polarised, light settings): 50 s on 4 vCPUs (Intel Xeon).", "Together these used 1.7 vCPU-hours."]}}